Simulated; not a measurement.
{"formula": "Au(SeO3)Cl", "space_group": "P-1", "property": "point defect", "of": {"defect": "N on O's site", "site": ["O", "2i", 0.0864, 0.0043, 0.6831]}, "method": {"name": "r²SCAN+rVV10 supercell at one k-point, searched from several starting structures in PBEsol, corrected for its size, and set against HSE06's band edges", "program": "VASP 6.6.1, with our DFT code for the band edges and the permittivity, our DFT code for the search for higher spins, and pydefect 0.10.1 for the correction", "known_error": "Twenty-four acceptors' levels were 0.26 eV from measured ones on average, and mostly too deep; formation energies were 0.5 eV off for Schottky and Frenkel pairs, nearly all in halides, and a like calculation of neutral oxygen vacancies was 0.8 eV off."}, "notes": ["The remaining notes are on the crystal's structure and ground state.", "In our tests on compounds of Rh, Ir, Pd, Pt or Au with oxygen or a halogen, the gap in r²SCAN+rVV10 was typically 30 to 50% narrower than HSE06's, which may itself be too wide."], "caution": "Some of these results are doubtful; see the notes after them.", "values": {"host_band_gap_eV": 2.75, "stable_charges": null, "transition_levels": [{"charges": "+1/0", "above_valence_band_eV": null, "below_conduction_band_eV": null}, {"charges": "0/-1", "above_valence_band_eV": 2.17, "below_conduction_band_eV": 0.59}], "formation_energy_with_fermi_level_at_valence_band_top_eV": {"+1": null, "0": 4.01, "-1": 6.18}, "formation_energy_with_fermi_level_in_mid_gap_eV": 4.01, "growth_for_these_energies": {"chemical_potentials_from_elements_at_0_K_eV": {"N": -1.03, "O": -0.52}, "in_equilibrium_with": ["elemental Au", "N₂ gas at 1000 K and 1 bar", "solid AuCl₂ from the Materials Project", "solid SeO₂ from the Materials Project"]}, "unpaired_electrons": {"+1": null, "0": 1, "-1": 0}, "capture_of_a_carrier": {"charge_before": -1, "captures": "hole", "zero_phonon_line_eV": 2.17, "relaxation_energy_eV": 0.37, "mean_phonon_energy_meV": 68, "huang_rhys_factor": null, "classical_barrier_to_nonradiative_capture_eV": null, "emission_peak_if_radiative_eV": 1.79, "emission_width_at_300_K_eV": 0.4}}, "structure": {"cell": {"a": 4.171, "b": 9.725, "c": 10.543, "alpha": 80.25, "beta": 87.65, "gamma": 86.92}, "sites": [["Au", "1a", 0, 0, 0], ["Au", "1b", 0, 0, 0.5], ["Au", "2i", 0.003, 0.5801, 0.1864], ["Se", "2i", 0.2212, 0.7134, 0.8982], ["Se", "2i", 0.3072, 0.1337, 0.7263], ["Cl", "2i", 0.2719, 0.1992, 0.432], ["Cl", "2i", 0.357, 0.497, 0.654], ["O", "2i", 0.0288, 0.7628, 0.2457], ["O", "2i", 0.0864, 0.0043, 0.6831], ["O", "2i", 0.0695, 0.3982, 0.1261], ["O", "2i", 0.0886, 0.1706, 0.0699], ["O", "2i", 0.3447, 0.6468, 0.0502], ["O", "2i", 0.3766, 0.0459, 0.8788]], "relaxed_in": "r²SCAN+rVV10", "starting_structure": "a measured one from the Crystallography Open Database"}, "ground_state": {"method": "r²SCAN+rVV10", "program": "our DFT code", "energy_above_hull_meV_per_atom": 0, "magnetic_order": "none"}, "notes_on_the_results": {"notes": ["Charges from +1 to −1 were calculated, in a supercell of 72 atoms whose images lie 10.8 Å apart. There, at one mean-value k-point, away from Γ, VASP relaxed eleven defect structures with PBEsol, and then, with r²SCAN+rVV10, the best at each charge that the defect held. A relaxation stops, often at its first step in the second functional, once it is predicted to gain under 4 meV more in the first or 8 meV in the second, and that gain is counted. One that runs out of steps may have up to 50 meV left. The size correction (after Kumagai and Oba) uses a static permittivity of 4.0 to 8.3 by axis. Of three sites it is on the one that is lowest at a charge of −1, by 0.01 and 0.27 eV in PBEsol. Its other charges were started only there, and on another site its levels may differ. Of the six sites that O has, only three were calculated.", "Aligned by the mean electrostatic potential, HSE06's valence-band top lies 0.65 eV below r²SCAN+rVV10's, and its conduction-band bottom 0.46 eV above r²SCAN+rVV10's, whose gap is 1.65 eV with the supercell's settings. These values leave out spin–orbit coupling, which hardly changes the ground state's gap. Unless it is said below, a deep level stays put while those edges move, so its depth changes by that edge's shift.", "At a charge of −1, it has 1 Se at 1.74 Å and 1 Au at 1.97 Å, where O had 1 Se at 1.73 Å and 1 Au at 1.99 Å. At a charge of 0, with one unpaired electron and 72% of the atoms' spin on one N, it has 1 Se at 1.85 Å and 1 Au at 1.95 Å, where O had 1 Se at 1.73 Å and 1 Au at 1.99 Å, and lies 0.3 Å off the site. At a charge of +1, it has 1 Se at 1.85 Å and 1 Au at 1.91 Å, where O had 1 Se at 1.73 Å and 1 Au at 1.99 Å, and lies 0.5 Å off the site.", "By these energies the crystal can't form from Cl₂ and O₂ at 1000 K and 1 bar (−1.20 eV for Cl and −1.10 eV for O), so the growth that needs the least of those gases is taken, whether or not it is the best.", "Where a closed shell's last filled and first empty orbitals lay close in energy and were at least partly localised, our DFT code relaxed it in r²SCAN+rVV10 both without spin and as a triplet. For the charge of +1, where they lay 0.16 eV apart, the triplet lies 0.35 eV higher than the closed shell once the spread carriers have moved with the band edges (0.30 eV lower before). So the spin at +1 is unsure in r²SCAN+rVV10. For the charge of −1, where they lay 0.68 eV apart, the triplet puts an electron into the conduction band, and so isn't counted as a state of the defect; its total energy is 0.63 eV higher than the closed shell's. No state with opposed spins and no net moment was sought.", "For the charge of +1 the higher spin is passed over only for how its spread carriers are counted. With the true, wider gap the defect might hold them otherwise than in r²SCAN+rVV10, and that spin might then be the lower. So the energy at a charge of +1 turns on that, and isn't settled. That leaves the list of stable charges and the level (+1/0) unsettled.", "At a charge of −1 the defect can capture a hole from the valence-band top, which frees 2.17 eV. The atoms then move, by 4.1 amu^½ Å in mass-weighted distance, and give 0.37 eV to phonons, so the emission peaks at 1.79 eV. Of that relaxation, 0.10 eV is the correction for the cell's size, mostly for the ions' polarisation beyond it. The motion and its forces are only those within the cell. By the forces that set off that motion, the phonons' mean energy is 68 meV. That makes the band 0.37 eV wide at half its height in the cold, and 0.40 eV at 300 K. The classical barrier to capture and the Huang–Rhys factor are too sensitive to the small forces that were left on the initial structure to be given. Any error in HSE06's gap passes into these energies. Stiff modes rule the phonons' mean energy, and far softer ones the atoms' motion, so a Huang–Rhys factor made from that energy couldn't be trusted. In our tests in GaN, this method's emission peaks were 0.15 to 0.9 eV too low.", "This method gives each carrier all of its band edge's move from r²SCAN to HSE06, or none of it, though a carrier may really take a part. Carriers that several atoms near the defect share are given none, which may leave the calculated state too low at a charge of +1. So the energy at a charge of +1 turns on that, and isn't settled. That leaves the same results unsettled.", "Only the nearest neighbours are listed, so longer bonds may be left out. HSE06 often makes so wide a gap too narrow, by a few tenths of an eV or, in the widest, by over 2 eV, so levels may lie further from one edge or both than is given, and one just inside the true gap may be missed. The edges' error also passes into the formation energies of charged states, and of those with a shallow or localised carrier.", "With two or more holes, this defect may have a lower structure than the search found, since the atoms around it can then bond or move in more ways than were tried. So the values that this is likeliest to change aren't given, and the others are for the structures that were found."]}, "run_times": {"this_property": ["Our DFT code, r²SCAN single point (24 atoms, 24 k-points): 25 s on 4 vCPUs (AMD EPYC).", "Our DFT code, r²SCAN single point (24 atoms, 96 k-points): 20 s on 16 vCPUs (AMD EPYC).", "Our DFT code, r²SCAN single point with band energies, 3 runs (24 atoms, 24 k-points): from 13 s (bands at 30 k-points) to 21 s (bands at 109 k-points) on 16 vCPUs (AMD EPYC), summing to 54 s.", "Our DFT code, HSE06 single point with band energies (24 atoms, 24 k-points, bands at 1 k-point): 4.6 min on 16 vCPUs (Intel Xeon).", "Our DFT code, r²SCAN single point with band energies (24 atoms, 56 k-points, bands at 4 k-points): 14 s on 16 vCPUs (Intel Xeon).", "Our DFT code, r²SCAN DFPT Γ-point phonons, permittivity and Born charges with their ground state (24 atoms, 40 k-points, further k-points of its own for the field's response): 4.0 min on 16 vCPUs (Intel Xeon).", "pydefect, finite-size charge corrections, 18 runs: 2 to 4 s each on 4 vCPUs, summing to 45 s.", "Our DFT code, r²SCAN+rVV10 relaxation of a supercell's atoms, to compare its spins, 4 runs (72 atoms, 1 k-point): from 4.7 min (4 steps) to 14 min (spin-polarised, 6 steps) on 4 vCPUs (Intel Xeon), summing to 31 min.", "Its runs, timed or not, include those on the perfect crystal, and any on an element, but not those behind its hull of competing phases."]}}